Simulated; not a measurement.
{"material": "amorphous P₀.₅Sc₀.₅O₁.₂₂N₀.₅₂ on 4H-SiC", "family": "amorphous insulators on GaN and silicon carbide", "design": {"channel": "4H-SiC", "host": "P", "guest": "Sc", "share": 0.5, "nitrogen": 0.3}, "what": "one cell of amorphous P₀.₅Sc₀.₅O₁.₂₂N₀.₅₂", "formula": "Sc21N22O51P21", "method": "Quenched from the melt with the learned potential PET-MAD, which also gave the vibrations, and relaxed with its cell in r²SCAN (our DFT code). The gap with vibrations is from one snapshot, so its difference from the gap at rest is noisy. A gap is at Γ. It passes over one filled level for every 20 anions, and up to as many empty ones that are spread over fewer than ten atoms. The optical permittivity is from r²SCAN in VASP.", "check_against_measurements": {"summary": "Barriers for holes were compared with 18 photoemission values from three groups, mostly of simple oxides on GaN. A change of insulator within one group's values was 0.63 eV off, against 1.03 eV for predicting no change, but among the metal oxides alone it was hardly better than predicting no change. Barriers for electrons failed the same check (1.6 eV off, no better than no change), and oxynitrides, the interface's own dipole and the other properties are unchecked.", "properties": {"barrier for holes": {"bar": "missed, with an error in a change of 0.63 eV, where 0.5 was allowed and predicting no change gives 1.03", "least_change_taken_as_resolved": "0.65 eV"}}, "failed": {"barrier for electrons": "an error in a change of 1.63 eV, against a bar of 0.50 and 1.60 for predicting no change"}}, "caveats": ["The hybrid's gaps of these glasses can miss those of real films by about 2 eV either way. Silica's is 9.9 eV against a measured 8.9 (Afanas'ev and Stesmans, 2000), and MgO's barriers on GaN are 2.3 eV for holes and 0.1 for electrons, against a measured 1.2 and 2.8 (Supardan and colleagues, 2019)."], "caution": "Some of these results are doubtful; see the notes after them.", "quench_ps": 14.1, "partly_crystallised": false, "density_g_cm3": 2.903, "optical_permittivity_zz": 3.474, "gap_ev": {"r2scan": 3.666, "hse06": 4.773, "dielectric_dependent_pbe0": 5.897, "dielectric_dependent_pbe0_with_vibrations": 5.645}, "cations": {"P": {"anions_around": 3.952, "median_bond_angstrom": 1.571}, "Sc": {"anions_around": 5.952, "median_bond_angstrom": 2.168}}, "largest_force_left_ev_angstrom": 0.049, "structure_from_learned_potential": {"lattice_angstrom": [[11.672, 0.0, 0.0], [0.0, 11.672, 0.0], [0.0, 0.0, 11.672]], "sites_fractional": [["N", 0.0666, 0.3436, 0.8681], ["Sc", 0.8009, 0.5654, 0.7483], ["Sc", 0.9689, 0.4478, 0.2031], ["O", 0.8138, 0.4083, 0.1173], ["O", 0.9573, 0.1728, 0.7952], ["N", 0.4597, 0.7378, 0.3023], ["O", 0.8696, 0.7337, 0.535], ["P", 0.4, 0.6192, 0.3515], ["O", 0.1841, 0.4181, 0.4628], ["N", 0.0265, 0.9782, 0.6504], ["N", 0.8206, 0.1334, 0.3445], ["O", 0.9776, 0.4199, 0.3894], ["O", 0.3835, 0.8867, 0.1453], ["O", 0.0309, 0.8471, 0.8253], ["N", 0.2655, 0.6191, 0.0183], ["Sc", 0.5242, 0.881, 0.4334], ["O", 0.6136, 0.784, 0.8131], ["O", 0.2044, 0.1683, 0.0954], ["O", 0.6989, 0.8427, 0.6232], ["Sc", 0.3747, 0.2263, 0.157], ["Sc", 0.1573, 0.3306, 0.0283], ["P", 0.9063, 0.7101, 0.2217], ["Sc", 0.8923, 0.1375, 0.1783], ["O", 0.3725, 0.4774, 0.6777], ["P", 0.7769, 0.3094, 0.0406], ["O", 0.6355, 0.9786, 0.3611], ["P", 0.8748, 0.0903, 0.4607], ["P", 0.4861, 0.0958, 0.6133], ["P", 0.1595, 0.3622, 0.7632], ["O", 0.7035, 0.6245, 0.6058], ["N", 0.859, 0.3761, 0.7933], ["O", 0.7148, 0.2038, 0.7869], ["O", 0.5123, 0.5356, 0.3653], ["O", 0.1188, 0.4773, 0.7063], ["N", 0.8308, 0.7557, 0.766], ["P", 0.141, 0.1797, 0.2156], ["O", 0.3328, 0.5661, 0.2512], ["O", 0.0806, 0.5973, 0.4879], ["O", 0.008, 0.7083, 0.1403], ["Sc", 0.0243, 0.7661, 0.472], ["N", 0.126, 0.7646, 0.6321], ["P", 0.2508, 0.1448, 0.6751], ["N", 0.4315, 0.5398, 0.8913], ["O", 0.4584, 0.3717, 0.2373], ["P", 0.74, 0.7335, 0.5453], ["N", 0.4964, 0.2025, 0.0219], ["N", 0.6097, 0.7856, 0.0576], ["O", 0.1122, 0.5331, 0.2877], ["Sc", 0.2277, 0.5957, 0.6296], ["P", 0.0938, 0.0216, 0.528], ["P", 0.925, 0.7579, 0.8637], ["P", 0.0718, 0.8611, 0.6996], ["N", 0.8918, 0.2513, 0.987], ["O", 0.5611, 0.5667, 0.0989], ["O", 0.3394, 0.6305, 0.4646], ["Sc", 0.1259, 0.5504, 0.8994], ["O", 0.0801, 0.4868, 0.0661], ["P", 0.3552, 0.8358, 0.2625], ["Sc", 0.6224, 0.6862, 0.1943], ["O", 0.6606, 0.4037, 0.7157], ["O", 0.4656, 0.9783, 0.5579], ["O", 0.5398, 0.1403, 0.2272], ["O", 0.4204, 0.3603, 0.453], ["N", 0.2458, 0.6489, 0.7991], ["O", 0.4664, 0.3343, 0.7969], ["Sc", 0.7487, 0.8976, 0.0341], ["P", 0.9425, 0.285, 0.8618], ["O", 0.8286, 0.9858, 0.1584], ["O", 0.0534, 0.083, 0.2293], ["O", 0.8189, 0.1405, 0.5672], ["O", 0.8686, 0.9581, 0.4658], ["O", 0.4142, 0.7545, 0.9164], ["Sc", 0.7919, 0.9212, 0.3148], ["O", 0.3719, 0.9245, 0.3557], ["P", 0.7186, 0.8426, 0.7636], ["O", 0.6201, 0.3454, 0.379], ["Sc", 0.6401, 0.16, 0.3811], ["N", 0.613, 0.0215, 0.0312], ["O", 0.3102, 0.3644, 0.0822], ["Sc", 0.5024, 0.3286, 0.6198], ["O", 0.679, 0.7608, 0.4313], ["O", 0.2502, 0.0721, 0.7787], ["O", 0.0539, 0.2852, 0.184], ["Sc", 0.8415, 0.0772, 0.7248], ["N", 0.3765, 0.1871, 0.6197], ["Sc", 0.4031, 0.501, 0.0949], ["O", 0.8719, 0.5892, 0.2554], ["N", 0.2392, 0.206, 0.304], ["P", 0.3336, 0.6496, 0.9015], ["N", 0.2067, 0.0888, 0.5524], ["Sc", 0.5838, 0.6494, 0.9343], ["O", 0.7901, 0.7685, 0.1848], ["O", 0.7196, 0.5753, 0.8804], ["O", 0.5108, 0.0668, 0.7414], ["O", 0.6914, 0.3491, 0.9364], ["O", 0.1038, 0.921, 0.4477], ["P", 0.5907, 0.1427, 0.1015], ["P", 0.7289, 0.3352, 0.8018], ["Sc", 0.4844, 0.8871, 0.0117], ["P", 0.5039, 0.3962, 0.3563], ["O", 0.938, 0.7901, 0.3225], ["P", 0.0863, 0.4874, 0.411], ["N", 0.5764, 0.1763, 0.5493], ["N", 0.1816, 0.2677, 0.6704], ["Sc", 0.2583, 0.259, 0.469], ["O", 0.9754, 0.6372, 0.862], ["O", 0.0092, 0.1164, 0.4748], ["O", 0.8904, 0.8104, 0.9744], ["Sc", 0.1711, 0.6401, 0.1643], ["P", 0.3856, 0.4371, 0.8064], ["O", 0.2389, 0.7766, 0.2581], ["N", 0.7159, 0.2114, 0.1146], ["Sc", 0.5822, 0.1233, 0.8789], ["N", 0.2592, 0.3998, 0.8553], ["N", 0.7455, 0.9631, 0.818]]}, "structure_after_r2scan": {"lattice_angstrom": [[11.411, 0.044, 0.108], [0.044, 12.275, 0.074], [0.108, 0.074, 11.105]], "sites_fractional": [["N", 0.0593, 0.2959, 0.8531], ["Sc", 0.7983, 0.5628, 0.7375], ["Sc", 0.9592, 0.4298, 0.2076], ["O", 0.8035, 0.3746, 0.1462], ["O", 0.8956, 0.1677, 0.7706], ["N", 0.4582, 0.7438, 0.3215], ["O", 0.8778, 0.7468, 0.4874], ["P", 0.4015, 0.6313, 0.3778], ["O", 0.1838, 0.4256, 0.461], ["N", 0.0686, 0.9715, 0.6866], ["N", 0.8456, 0.1132, 0.3404], ["O", 0.9699, 0.4335, 0.4007], ["O", 0.3583, 0.8619, 0.1478], ["O", 0.0195, 0.8226, 0.8386], ["N", 0.2586, 0.6239, 0.0463], ["Sc", 0.5421, 0.8807, 0.4361], ["O", 0.6061, 0.7808, 0.7963], ["O", 0.2209, 0.1795, 0.0982], ["O", 0.6896, 0.8282, 0.591], ["Sc", 0.3737, 0.2505, 0.1806], ["Sc", 0.1581, 0.3292, 0.0221], ["P", 0.9276, 0.6873, 0.1894], ["Sc", 0.909, 0.1299, 0.1597], ["O", 0.3525, 0.4965, 0.6855], ["P", 0.7636, 0.2934, 0.0545], ["O", 0.6534, 0.9721, 0.3442], ["P", 0.9075, 0.0498, 0.4484], ["P", 0.5165, 0.0987, 0.6074], ["P", 0.1478, 0.3635, 0.7645], ["O", 0.7215, 0.6204, 0.5728], ["N", 0.8471, 0.3705, 0.7955], ["O", 0.6567, 0.2411, 0.7803], ["O", 0.5133, 0.55, 0.3899], ["O", 0.0969, 0.4654, 0.7024], ["N", 0.8267, 0.7471, 0.737], ["P", 0.1452, 0.1778, 0.2187], ["O", 0.3296, 0.5794, 0.2785], ["O", 0.0883, 0.6028, 0.4759], ["O", 0.0178, 0.6801, 0.0827], ["Sc", 0.0535, 0.7883, 0.4496], ["N", 0.1055, 0.7523, 0.6292], ["P", 0.283, 0.1704, 0.6886], ["N", 0.4181, 0.5433, 0.904], ["O", 0.483, 0.3889, 0.2534], ["P", 0.7503, 0.7273, 0.5112], ["N", 0.4821, 0.2233, 0.0316], ["N", 0.6125, 0.8034, 0.0614], ["O", 0.1107, 0.5187, 0.2706], ["Sc", 0.2085, 0.5959, 0.6372], ["P", 0.1274, 0.0187, 0.5603], ["P", 0.904, 0.7433, 0.8539], ["P", 0.0727, 0.8468, 0.7101], ["N", 0.8745, 0.2362, 0.9863], ["O", 0.5548, 0.5916, 0.1107], ["O", 0.3399, 0.6435, 0.4967], ["Sc", 0.0988, 0.5756, 0.9434], ["O", 0.0482, 0.453, 0.0504], ["P", 0.3535, 0.8365, 0.2823], ["Sc", 0.6316, 0.7017, 0.2023], ["O", 0.6529, 0.4322, 0.7237], ["O", 0.4836, 0.992, 0.5507], ["O", 0.5189, 0.1316, 0.2309], ["O", 0.4204, 0.373, 0.4714], ["N", 0.2223, 0.6502, 0.8173], ["O", 0.4511, 0.3499, 0.8005], ["Sc", 0.7335, 0.9224, 0.9908], ["P", 0.9229, 0.2662, 0.8486], ["O", 0.8356, 0.9886, 0.121], ["O", 0.0699, 0.0751, 0.2213], ["O", 0.8302, 0.0381, 0.5598], ["O", 0.9369, 0.933, 0.4006], ["O", 0.404, 0.7493, 0.9216], ["Sc", 0.8064, 0.9167, 0.2787], ["O", 0.3893, 0.9321, 0.3564], ["P", 0.715, 0.8321, 0.7391], ["O", 0.6272, 0.3796, 0.433], ["Sc", 0.6606, 0.138, 0.3522], ["N", 0.5791, 0.03, 0.0168], ["O", 0.301, 0.3812, 0.1069], ["Sc", 0.5504, 0.3229, 0.6068], ["O", 0.679, 0.7518, 0.3956], ["O", 0.3046, 0.134, 0.8183], ["O", 0.0461, 0.2684, 0.1873], ["Sc", 0.75, 0.0927, 0.7084], ["N", 0.4152, 0.1943, 0.6262], ["Sc", 0.3984, 0.5115, 0.1108], ["O", 0.8711, 0.578, 0.214], ["N", 0.2331, 0.2112, 0.3193], ["P", 0.3194, 0.6502, 0.9155], ["N", 0.2319, 0.0957, 0.5864], ["Sc", 0.5774, 0.6596, 0.9354], ["O", 0.823, 0.7679, 0.1929], ["O", 0.7117, 0.5821, 0.8769], ["O", 0.5541, 0.0679, 0.7381], ["O", 0.6819, 0.3575, 0.9566], ["O", 0.153, 0.9282, 0.4733], ["P", 0.5701, 0.1393, 0.0949], ["P", 0.7104, 0.3529, 0.8131], ["Sc", 0.472, 0.8864, 0.0131], ["P", 0.5129, 0.4188, 0.3808], ["O", 0.0144, 0.7289, 0.284], ["P", 0.0849, 0.4943, 0.4078], ["N", 0.6183, 0.1676, 0.5395], ["N", 0.2125, 0.2844, 0.669], ["Sc", 0.2615, 0.2817, 0.4781], ["O", 0.9512, 0.6258, 0.8518], ["O", 0.0288, 0.0962, 0.4956], ["O", 0.8469, 0.7868, 0.9648], ["Sc", 0.1753, 0.6616, 0.2026], ["P", 0.3684, 0.45, 0.8125], ["O", 0.2326, 0.786, 0.311], ["N", 0.698, 0.1975, 0.1292], ["Sc", 0.4768, 0.1842, 0.8584], ["N", 0.2396, 0.4075, 0.8661], ["N", 0.7483, 0.9445, 0.7947]]}, "notes_on_the_results": {"known_limit": "Against 12 measured cases on GaN and SiC, ten of this method's conduction edges were within about 0.8 eV, as often high as low. MgO's was about 3 eV too low, and that of an oxide of Al and Ti 1.5 eV too high. So a change in the barrier for electrons between insulators was no better than predicting none. "}, "run_times": ["r²SCAN and HSE06 on the channel's crystal in our DFT code (8 atoms): 8 s on 16 vCPUs (Intel Xeon).", "melt, quench and vibrations of the glass with PET-MAD, 6 runs (115 atoms): 2,564 to 2,860 s each on 4 vCPUs (AMD EPYC).", "r²SCAN relaxation of the glass in our DFT code, 6 runs (115 atoms): 207 to 854 s each on 16 vCPUs (AMD EPYC, Intel Xeon).", "levels of the glass in our DFT code, once with HSE06 and twice with dielectric-dependent PBE0, 6 runs (115 atoms): 261 to 494 s each on 16 vCPUs (AMD EPYC).", "melt and quench of the insulator on the channel with PET-MAD, 10 runs (288 atoms): 838 to 5,578 s each on 16 vCPUs (AMD EPYC, Intel Xeon).", "r²SCAN relaxation of the stack in our DFT code, 10 runs (384 atoms): 232 to 477 s each on 16 vCPUs (AMD EPYC, Intel Xeon)."]}